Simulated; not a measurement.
{"formula": "Li2CdSn", "space_group": "Fm-3m", "property": "electron–phonon coupling and superconductivity", "method": {"name": "Harmonic phonons and their coupling to the electrons by linear response in r²SCAN, without spin–orbit coupling, and then the isotropic Eliashberg equations, with an assumed μ* of 0.13, the conventional value (arXiv:cond-mat/9604124), which we take at the phonons' root mean square energy", "program": "dft", "known_error": "In our tests on 39 superconductors it gave 0.3 to 5.5 times the measured transition temperature, and typically 1.3 times, on 20 its λ was typically 1.5 times the value inferred from experiment, and a few metals that hardly superconduct, or don't, got transitions of up to 12 K."}, "notes": ["The mesh of phonons stands for a supercell 14 Å wide. The electrons' smearing of 0.4 eV, with which the phonons were calculated, can hide a weak charge-density wave. For the sums over the Fermi surface, the phonons and their coupling were interpolated onto a much denser mesh.", "Our own script gets the gap at 0 K, which is Δ and not 2Δ, from the isotropic transition by Mitrović's fit, the coherence length from that gap, and the penetration depth from λ and the plasma energy, as means over directions for a crystal without defects.", "The remaining notes are on the crystal's structure and ground state.", "A real form can lie above another if it is made at high pressure or temperature. DFT can also misrank two forms, as r²SCAN puts rutile above anatase, and hcp Co above bcc."], "values": {"electron_phonon_coupling_lambda": 0.9, "lambda_by_the_element_that_moves": {"Li": 0.13, "Cd": 0.45, "Sn": 0.32}, "three_lowest_branches_share_of_lambda_percent": 70, "most_strongly_coupled_share_of_the_zone_that_gives_half_of_lambda_percent": 36, "superconducting_temperature_K": 3.0, "superconducting_temperature_at_other_mu_star_K": {"0.10": 3.8, "0.16": 2.4}, "superconducting_temperature_anisotropic_K": 3.2, "superconducting_temperature_by_mcmillans_formula_K": 3.5, "superconducting_temperature_by_allen_and_dynes_formula_K": 3.7, "superconducting_gap_meV": 0.49, "gap_spread_percent": 52, "london_penetration_depth_nm": 42, "coherence_length_nm": 230, "sommerfeld_coefficient_with_phonon_enhancement_mJ_per_K2_per_mol_of_formula_units": 5.1, "states_of_both_spins_at_fermi_level_per_eV_per_atom": 0.28, "plasma_energy_eV": 6.5, "root_mean_square_fermi_speed_1e6_m_per_s": 1.04, "coupling_weighted_logarithmic_mean_phonon_energy_meV": 6.0, "coupling_weighted_root_mean_square_phonon_energy_meV": 14, "lambda_times_mean_square_phonon_energy_meV2": 180, "phonon_energy_below_which_half_of_lambda_lies_meV": 5.7, "highest_phonon_energy_meV": 41}, "structure": {"cell": {"a": 6.677}, "sites": [["Li", "8c", 0.25, 0.25, 0.25], ["Cd", "4a", 0, 0, 0], ["Sn", "4b", 0.5, 0.5, 0.5]], "relaxed_in": "r²SCAN", "starting_structure": "a calculated one from the Materials Project"}, "ground_state": {"method": "r²SCAN", "program": "dft", "energy_above_hull_meV_per_atom": 39, "magnetic_order": "none"}, "notes_on_the_results": {"notes": ["The anisotropic transition temperature is from equations that let the gap vary over the Fermi surface, and follow the density of states away from the Fermi level. At a quarter of that temperature, the middle 90% of the states at the Fermi level have gaps of 0.37 to 0.63 meV, a spread of 52% of their mean.", "With an eighth of the points on the mesh for the Fermi surface, λ comes out within 1%, and the transition within 0.1 K. The full mesh's density of states is within 3% of the converged one. The phonons' own mesh wasn't refined. The phonons were calculated directly at none of the wavevectors that would double the primitive cell, so an instability there could be missed.", "The remaining notes are on the crystal's structure and ground state.", "The crystal lies 39 meV per atom above another structure of this formula, one built by analogy with a form of Li₂ZnSn, in space group F-43m."]}, "run_times": {"this_property": ["r²SCAN single point (4 atoms, 5×5×5 k-mesh): 4 s on 4 vCPUs (Intel Xeon).", "r²SCAN relaxation, 2 runs (4 atoms, 4 steps): 8 s (8×8×8 k-mesh) and 15 s (14×14×14 k-mesh) on 4 vCPUs (Intel Xeon).", "r²SCAN DFPT electron–phonon coupling with its ground state, Boltzmann resistivity and Eliashberg equations (4 atoms, 9×9×9 k-mesh, 3×3×3 q-mesh, 26×26×26 fine k- and q-mesh): 9.8 min on 16 vCPUs (Intel Xeon).", "Together these used 2.6 vCPU-hours."]}}